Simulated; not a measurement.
{"formula": "Zr2Pd3Pt3", "space_group": "Pmmm", "property": "orbital make-up of the electronic states", "method": {"name": "r²SCAN, with Löwdin's projections of the states", "program": "our DFT code", "known_error": "In our tests on 61 crystals, our DFT code and VASP agreed within 0.05 eV on a centre and 1 point on a share nine times in ten, but another choice of orbitals often changes a share by 10 to 60% of itself, and typically moves a centre by 0.1 eV, or by 0.3 for an early metal's d and 0.7 for a metal's p."}, "notes": ["Our DFT code projects the states on free atoms' orbitals, made orthogonal by Löwdin's method, and our own script averages over energy, so counts and shares are approximate.", "A shell's centre is the mean energy of the middle 80% of its filled states, over all its element's atoms, and its marks are the means around their 10% and 90% points. Its count includes its share of the bonds, so a formally empty shell has one too.", "Energies are from the Fermi level, and states are counted down to −12 eV, or −17 for Zr 4d. A shell may have gaps between its marks, so its centre is a mean and needn't be a level. Weight in a distant band can pull a mark far out, and the centre too.", "Densities of states are of both spins, and are converged to about 5%, except beside narrow peaks and in dips. Those at the Fermi level are averaged over about 0.1 eV, so beside a steep edge they take in its tail.", "The rest of the states lies in shells that aren't named, such as most elements' outer s, or in no orbital, as between the atoms. Most metals' empty p shells aren't projected on, so their neighbours' counts and shares take in part of that weight.", "These states are calculated without spin–orbit coupling, which would split Pt 5d."], "structure": {"cell": {"a": 4.011, "b": 4.034, "c": 7.969}, "sites": [["Zr", "2q", 0, 0, 0.2507], ["Pd", "1e", 0, 0.5, 0], ["Pd", "2t", 0.5, 0.5, 0.2492], ["Pt", "1b", 0.5, 0, 0], ["Pt", "1d", 0.5, 0, 0.5], ["Pt", "1g", 0, 0.5, 0.5]], "relaxed_in": "r²SCAN", "starting_structure": "a calculated one from the Alexandria database"}, "values": {"filled_shells": {"Zr 4d": {"electrons_per_atom": 2.8, "centre_eV": -4.35, "lower_mark_eV": -6.6, "upper_mark_eV": -1.7}, "Pd 4d": {"electrons_per_atom": 9.2, "centre_eV": -4.16, "lower_mark_eV": -6.1, "upper_mark_eV": -2.2}, "Pt 5d": {"electrons_per_atom": 9.0, "centre_eV": -4.4, "lower_mark_eV": -6.3, "upper_mark_eV": -2.2}}, "states_at_the_fermi_level_per_eV_per_atom": 0.15, "mean_states_per_eV_per_atom_in_ranges_from_the_fermi_level": {"−1.5 to 0 eV": 0.19, "−0.3 to 0 eV": 0.069, "0 to 0.3 eV": 0.45, "0 to 1.5 eV": 1.15}, "shares_at_the_fermi_level_percent": {"Zr 4d": 50, "Pd 4d": 12, "Pt 5d": 7, "the rest": 31}, "states_at_the_fermi_level_per_eV_per_atom_of_its_element": {"Zr 4d": 0.3, "Pd 4d": 0.045, "Pt 5d": 0.028}}, "ground_state": {"method": "r²SCAN", "program": "our DFT code", "energy_above_hull_meV_per_atom": 3, "magnetic_order": "none"}, "notes_on_the_results": {"notes": ["Within 1.5 eV of the Fermi level the density of states, per eV and atom and averaged over about 0.1 eV, is highest (1.75) at +0.45 eV. It stays above half of that from +0.23 to +1.28 eV. Within 1.5 eV of the Fermi level it is lowest (0.040) at −0.35 eV."]}, "run_times": {"this_property": ["Our DFT code, r²SCAN single point with density of states (8 atoms, 405 k-points, 2,304-point k-mesh for the density of states): 25 s on 16 vCPUs (AMD EPYC)."]}}